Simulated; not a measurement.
{"formula": "MnRhPt3", "space_group": "Cmcm", "property": "magnetocrystalline anisotropy and orbital moments", "method": {"name": "r²SCAN with spin–orbit coupling, in the projected form, by second variation, summed by tetrahedra", "program": "dft", "known_error": "On 20 ferromagnetic metals in our tests, given their measured structures and orders, it had the measured easy direction for 16 and the anisotropy constant within a factor of two for 10, but another order can reverse its sign. r²SCAN has no unique form for spins that can tilt. On 60 random magnets with small cells, in the DFT code but with smearing, older PAW data and coarser k-meshes, the spin–orbit part in its multicollinear form, which we trust less, differed from the projected form's by a median of 21%, and had the other sign for 6. In the projected form, second variation came within 10% of self-consistent runs for 56 of the 58 of those that had both."}, "notes": ["With so heavy an element, second variation can be a third off a self-consistent result.", "The anisotropy is for 0 K, and includes the dipolar energy. We haven't tested the orbital moments against measurements.", "An element's sites are numbered as they come in the structure.", "The remaining notes are on the crystal's structure and ground state.", "r²SCAN can give a metal moments that are too large, or that the real one lacks, and can choose the wrong order."], "values": {"anisotropy_constant_MJ_per_m3": 1.76, "anisotropy_energy_meV_per_magnetic_atom": 0.81, "easy_axis": "b", "hard_axis": "a", "direction_is_clear_of_the_k_point_error": true, "orbital_moments_μB": {"spins along b": {"Mn": 0.035, "Rh": 0.021, "Pt1": 0.013, "Pt3": 0.001}, "spins along c": {"Mn": 0.034, "Rh": 0.002, "Pt1": 0.009, "Pt3": 0.02}}}, "structure": {"cell": {"a": 3.875, "b": 19.666, "c": 3.867}, "sites": [["Mn", "4c", 0, 0.1505, 0.25], ["Rh", "4c", 0, 0.3492, 0.25], ["Pt", "4c", 0, 0.5516, 0.25], ["Pt", "4c", 0, 0.7506, 0.25], ["Pt", "4c", 0, 0.9459, 0.25]], "relaxed_in": "r²SCAN", "starting_structure": "a calculated one from the Alexandria database"}, "ground_state": {"method": "r²SCAN", "program": "dft", "energy_above_hull_meV_per_atom": 52, "magnetic_order": "antiferromagnetic"}, "notes_on_the_results": {"notes": ["In the calculated order, spins are parallel out to 3.87 Å, and opposed in all of the Mn–Mn pairs at 4.78 Å and in none at 5.47 Å. The real crystal's pattern can be another.", "Spin–orbit coupling is added to the collinear state by second variation. In r²SCAN the spin moments within atomic spheres are Mn ±3.97, Rh ±0.62, Pt1 ±0.12, Pt3 ±0.18 μB. The magnetic atoms are taken to be those of Mn.", "The easiest direction is b. Spins along c cost 0.81 meV per magnetic atom more, and along a, the hardest, 1.90. The barrier between the first two is K = 1.76 MJ/m³, to within about 0.24 from the k-points and how they are summed.", "In meV per magnetic atom, the energy along c less that along b is made of +0.94 from spin–orbit coupling in second variation with smearing, +0.03 from removing the smearing and −0.16 from the dipolar fields between the atoms (without a sample's shape). Half the change in each element's spin–orbit energy is Mn −0.11, Rh +0.21, Pt +1.25. That splits what two elements cause together equally between them, and would add up to the first part if second order were exact. Here the shares add up to +1.35, which is far from it, so they are at best a rough guide to which element causes the anisotropy.", "Orbital moments are means over a site's atoms, projected on orthogonalised (Löwdin) atomic orbitals, in second variation, and positive where parallel to the atom's spin.", "The dipolar part is summed over the spin density of the run without spin–orbit coupling. It leaves out each atom's field on itself, taking an atom to be all the points that lie nearest to it.", "In its projected form, r²SCAN sees the spin density only along the direction that is being tested, so a tilt of the spins away from that direction has no exchange field.", "The finest k-mesh has 6,480 points. The directions' energies are summed on it by tetrahedra, which have no smearing but converge more slowly with the k-mesh. The density, the spin and orbital moments and the elements' shares have a Gaussian smearing of 0.1 eV. The PAW data and the cutoff, of 627 eV, are the defaults of the DFT code."]}, "run_times": {"this_property": ["r²SCAN single point (10 atoms, 240 k-points, spin-polarised): 64 s on 8 vCPUs (Intel Xeon).", "NumPy and SciPy, dipolar sum over the spin density: 7 s on 8 vCPUs (Intel Xeon).", "r²SCAN single point with force-theorem magnetic anisotropy, continued from the converged state, 2 runs (10 atoms, 240 k-points, spin-polarised): 10 min (1,920-point k-mesh for the non-self-consistent bands) and 25 min (6,480-point k-mesh for the non-self-consistent bands) on 8 vCPUs (Intel Xeon).", "Together these used 4.8 vCPU-hours."]}}